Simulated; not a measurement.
{"formula": "NbReSi", "space_group": "P-62m", "property": "Bader charges", "method": {"name": "r²SCAN, with Bader's analysis of the density", "program": "our DFT code", "known_error": "In our tests on over 100 crystals, our DFT code's and VASP's mean charges of an element differed by 0.01 e in the median, and by about 0.3 e at most, in perchlorates, where our DFT code's match a calculation with all the electrons."}, "notes": ["Sites are numbered by element in the order of the structure's list, and are given only where an element's atoms differ by 0.05 e or more.", "A Bader charge is not an oxidation state: in a salt it's usually smaller, and in an alloy it also counts how the atoms share the space.", "Our own script averages the atoms' charges, and gives any maximum of the density on a bond between two like atoms of a non-metal or metalloid to those atoms.", "Electrons between the atoms, as in an electride, count as an atom's unless the density has a maximum there.", "The values leave out spin–orbit coupling.", "The remaining notes are on the crystal's structure and ground state.", "A real form can lie above another if it is made at high pressure or temperature. DFT can also misrank two forms, as r²SCAN puts rutile above anatase, and hcp Co above bcc."], "caution": "The crystal's structure or ground state is in some doubt; see the notes after the results.", "structure": {"cell": {"a": 6.826, "c": 3.312}, "sites": [["Nb", "3f", 0.4024, 0, 0], ["Re", "3g", 0.7426, 0, 0.5], ["Si", "1a", 0, 0, 0], ["Si", "2d", "1/3", "2/3", 0.5]], "relaxed_in": "r²SCAN", "starting_structure": "a calculated one from the Materials Project"}, "values": {"mean_charges_e": {"Nb": 1.21, "Re": -0.79, "Si": -0.42}, "charges_of_unlike_sites_e": {"Si1": 0.22, "Si2": -0.74}, "mean_basin_volumes_Å3": {"Nb": 13.0, "Re": 18.2, "Si": 13.4}}, "ground_state": {"method": "r²SCAN", "program": "our DFT code", "energy_above_hull_meV_per_atom": 9, "magnetic_order": "none"}, "notes_on_the_results": {"notes": ["The remaining notes are on the crystal's structure and ground state.", "The crystal lies 9 meV per atom above another structure of this formula, one from the Materials Project in space group Ima2."]}, "run_times": {"this_property": ["Our DFT code, r²SCAN single point with Bader charges (9 atoms, 960 k-points): 35 s on 4 vCPUs (AMD EPYC)."]}}